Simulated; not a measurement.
{"formula": "Ba2CdAs2", "space_group": "Cmc2_1", "property": "Seebeck coefficient against doping and temperature", "of": {"carriers": "electrons"}, "method": {"name": "Boltzmann equation at a constant relaxation time, on HSE06's bands with spin–orbit coupling, as our own script fitted them to its levels and r²SCAN's", "program": "The DFT code and BoltzTraP2 26.3.1", "known_error": "In our tests on 16 doped crystals with gaps under 1 eV in r²SCAN, it missed 66 measured coefficients by 20 μV/K in the median, and nine in ten by under 70. Our checks add no k-points between the lines that a note describes, so a value can occasionally be off by several times what they show, above all where many bands cross near an edge, as in a supercell."}, "notes": ["Each mass is that of one parabolic band with as many electrons and the same conductivity or Seebeck coefficient.", "The values without an axis are for grains of all orientations side by side.", "While one sign of carrier conducts, the coefficient depends on how the relaxation time changes with energy, and not on its length. The second set of values has scattering in proportion to the density of states, which in doped crystals missed measurements by more, nearly always falling short, and sometimes had the wrong sign.", "Doping only moves the Fermi level in the static crystal's bands, which is crude at 10²¹ per cm³. Phonon drag and polarons are left out, and whether the crystal can be so doped or so heated isn't calculated."], "caution": "Some of these results are doubtful; see the notes after them.", "values": {"net_doping_per_cm3": [1e+18, 1e+19, 1e+20, 1e+21], "seebeck_coefficient_microvolt_per_K": {"300 K": [-271, -106, -36, null], "600 K": [-367, -184, -77, null], "900 K": [-436, -249, -118, null]}, "seebeck_coefficient_with_scattering_by_density_of_states_microvolt_per_K": {"300 K": [-220, -62, 20, null], "600 K": [-303, -120, 9, null], "900 K": [-357, -167, -14, null]}, "seebeck_coefficient_by_axis_microvolt_per_K": {"a": {"300 K": [-270, -105, -58, null], "600 K": [-373, -193, -116, null], "900 K": [-463, -281, -167, null]}, "b": {"300 K": [-270, -104, -16, null], "600 K": [-359, -174, -36, null], "900 K": [-413, -222, -63, null]}, "c": {"300 K": [-273, -109, -36, null], "600 K": [-371, -188, -74, null], "900 K": [-438, -250, -110, null]}}, "conductivity_over_relaxation_time_1e18_per_ohm_m_s": {"300 K": [0.15, 1.4, 8.5, null], "600 K": [0.13, 1.2, 8.0, null], "900 K": [0.11, 1.0, 7.2, null]}, "conductivity_over_relaxation_time_by_axis_1e18_per_ohm_m_s": {"a": {"300 K": [0.12, 1.1, 7.8, null], "600 K": [0.1, 0.98, 8.0, null], "900 K": [0.093, 0.9, 8.0, null]}, "b": {"300 K": [0.18, 1.6, 8.4, null], "600 K": [0.15, 1.4, 7.2, null], "900 K": [0.12, 1.1, 6.0, null]}, "c": {"300 K": [0.15, 1.4, 9.5, null], "600 K": [0.13, 1.3, 8.7, null], "900 K": [0.11, 1.1, 7.6, null]}}, "undoped_seebeck_coefficient_microvolt_per_K": {"600 K": -436, "900 K": -310}, "undoped_seebeck_coefficient_with_scattering_by_density_of_states_microvolt_per_K": {"600 K": -816, "900 K": -560}, "undoped_seebeck_coefficient_by_axis_microvolt_per_K": {"a": {"600 K": -49, "900 K": -82}, "b": {"600 K": -599, "900 K": -402}, "c": {"600 K": -708, "900 K": -477}}, "undoped_conductivity_over_relaxation_time_1e18_per_ohm_m_s": {"600 K": 0.00013, "900 K": 0.0066}, "undoped_conductivity_over_relaxation_time_by_axis_1e18_per_ohm_m_s": {"a": {"600 K": 0.00013, "900 K": 0.0072}, "b": {"600 K": 0.00013, "900 K": 0.0066}, "c": {"600 K": 0.00011, "900 K": 0.0061}}, "undoped_carriers_of_each_sign_per_cm3": {"600 K": 710000000000000.0, "900 K": 4.6e+16}, "fermi_level_above_the_conduction_band_bottom_eV": {"300 K": [-0.01, 0.08, 0.32, null], "600 K": [-0.09, 0.05, 0.29, null], "900 K": [-0.2, 0.0, 0.26, null]}, "conductivity_mass_in_electron_masses": {"300 K": [0.19, 0.21, 0.33, null], "600 K": [0.22, 0.23, 0.35, null], "900 K": [0.26, 0.28, 0.39, null]}, "seebeck_mass_in_electron_masses": {"300 K": [0.17, 0.18, 0.26, null], "600 K": [0.19, 0.19, 0.29, null], "900 K": [0.22, 0.22, 0.32, null]}, "highest_power_factor_over_relaxation_time_1e10_W_per_m_K2_s": {"300 K": 1.6, "600 K": 5.7, "900 K": 12}, "doping_at_that_power_factor_per_cm3": {"300 K": 2e+20, "600 K": 4e+20, "900 K": 5e+20}, "seebeck_coefficient_at_that_power_factor_microvolt_per_K": {"300 K": -35, "600 K": -53, "900 K": -77}, "with_a_coefficient_of_at_least_100_microvolt_per_K": {"highest_power_factor_over_relaxation_time_1e10_W_per_m_K2_s": {"300 K": 1.6, "600 K": 4.4, "900 K": 11}, "doping_at_that_power_factor_per_cm3": {"300 K": 6e+18, "600 K": 3e+19, "900 K": 2e+20}, "seebeck_coefficient_at_that_power_factor_microvolt_per_K": {"300 K": -136, "600 K": -123, "900 K": -100}}, "gap_of_these_bands_eV": 1.03}, "structure": {"cell": {"a": 4.596, "b": 17.388, "c": 8.071}, "sites": [["Ba", "4a", 0, 0.0388, 0], ["Ba", "4a", 0, 0.204, 0.335], ["Cd", "4a", 0, 0.406, 0.1481], ["As", "4a", 0, 0.1715, 0.7277], ["As", "4a", 0, 0.4403, 0.8001]], "relaxed_in": "r²SCAN+rVV10", "starting_structure": "a measured one from the Crystallography Open Database"}, "ground_state": {"method": "r²SCAN+rVV10", "program": "dft", "energy_above_hull_meV_per_atom": 0, "magnetic_order": "none"}, "notes_on_the_results": {"notes": ["The bands are r²SCAN's, corrected by a fit to HSE06's own levels at 36 k-points. Near the edges the fit misses a point that is left out of it by about 3 meV, on average.", "The bands have a gap of 1.03 eV, against a gap of 0.78 eV in r²SCAN with spin–orbit coupling.", "Within 0.3 eV of their bottom, the conduction bands have minima at Γ (one valley).", "The sums count the calculated bands' states within 1.2 eV of the band edges, with BoltzTraP2's limit on the Fermi function's argument (fd._FD_XMAX) set to 60. For the second set, our script finds the mean squared velocity at each energy in bins of 0.005 meV, on up to eight randomly shifted k-meshes.", "BoltzTraP2 interpolated the bands from 360 k-points that symmetry leaves distinct, and misses further points near the edges by about 1 meV. The crystal's lattice planes lie up to 8.7 Å apart, so each k-point near a band edge was put on a line of 16 across the zone, at right angles to those planes. As a check, the sums were repeated with lines of half as many, and with a Fourier series that is smoother from one line to the next, each time with other random shifts. That changes the given tables of Seebeck coefficients and conductivities by 1% or less, with a coefficient's size taken as at least 86 μV/K and at most 500.", "The undoped values hang on the gap, and the coefficient above all on the assumption that electrons and holes have the same relaxation time. At 600 and 900 K they hold only for a perfect crystal, since a real one's defects can outnumber so few carriers. At 300 K so few carriers cross the gap that they aren't given.", "A null Seebeck coefficient at one doping is where the Fermi level would lie over 0.5 eV beyond the gap, which wasn't calculated.", "The highest power factor is sought among the dopings of 10¹⁷ to 10²¹ per cm³ that give the coefficient the carriers' own sign, and leave the Fermi level within 0.5 eV of the gap. At 600 and 900 K it is still rising at one of those limits. At 300, 600 and 900 K its coefficient is under 100 μV/K in size, so the carriers' own conduction of heat would leave a poor thermoelectric.", "The remaining notes are on the crystal's structure and ground state.", "Learned potentials relaxed some other structures of this formula and put them higher, and DFT didn't calculate them, so one may still be lower.", "At its size, the gap in r²SCAN+rVV10 is typically 20 to 40% too narrow, by our tests, and can be under half the real one."]}, "run_times": {"this_property": ["r²SCAN single point, 2 runs (10 atoms): 15 s (36 k-points) and 31 s (144 k-points) on 4 vCPUs (AMD EPYC).", "r²SCAN single point with band energies (10 atoms, 80 k-points, bands at 102 k-points): 18 s on 16 vCPUs (AMD EPYC).", "r²SCAN single point with band energies (10 atoms, 80 k-points, bands at 4 k-points): 21 s on 4 vCPUs (AMD EPYC).", "r²SCAN+SOC single point with band energies, 6 runs (10 atoms, 60 k-points): from 17 s (bands at 4 k-points) to 44 s (bands at 61 k-points) on 16 vCPUs (AMD EPYC), summing to 2.8 min.", "Gaussian-process model of a hybrid's correction to the bands, 3 runs: 1 to 2 s each on 4 vCPUs, summing to 4 s.", "HSE06+SOC single point with band energies, 2 runs (10 atoms, 10 k-points, light settings): 3.0 min (bands at 12 k-points) and 4.1 min (bands at 18 k-points) on 16 vCPUs (AMD EPYC).", "r²SCAN+SOC single point with band energies, 3 runs (10 atoms, 60 k-points): from 2.2 min (bands at 85 k-points) to 2.3 min (bands at 84 k-points) on 16 vCPUs (Intel Xeon), summing to 6.8 min.", "BoltzTraP2, band interpolation and Boltzmann transport, 3 runs (10 atoms, 18 bands): from 25 s to 32 s (both of those: 360 irreducible k-points) on 4 vCPUs (AMD EPYC), summing to 84 s.", "BoltzTraP2, band interpolation and search for valleys (10 atoms, 18 bands, 112 irreducible k-points): 7 s on 4 vCPUs (AMD EPYC).", "Together these used 4.7 vCPU-hours."]}}